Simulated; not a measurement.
{"formula": "LiBa2UTe5", "space_group": "Cmc2_1", "property": "electric field gradients and quadrupole couplings", "method": {"name": "r²SCAN+rVV10", "program": "dft", "known_error": "In our tests on 74 crystals, none a known magnet or with a U, 83 quadrupole couplings lay typically 10% from the measured ones, but small ones can be far off, and in four salts with nearly degenerate d orbitals Fe's Mössbauer splittings were mostly 1.6 to 3 times too large."}, "notes": ["The gradients are for atoms at rest. Vzz is the tensor's principal value of largest size. A coupling is the size of eQVzz/h, for the isotope's tabulated quadrupole moment Q (Stone, IAEA, INDC(NDS)-0833, 2021). A site's number counts its element's sites in the structure's order.", "Spin–orbit coupling is left out, which can move the gradients at and beside U and Te. In our tests it moved some heavy elements' by next to nothing, and Bi's in Bi₂Se₃ by over half.", "The gradients are those of the magnetic state, whose order, uneven filling of the orbitals or slight distortion can give a site a gradient or an asymmetry that the structure's symmetry forbids. Where it makes a site's atoms differ, the largest is given. An NQR line leaves out the hyperfine field of that order, which would split it.", "The remaining notes are on the crystal's structure and ground state.", "A partly filled 5f shell has several states in r²SCAN, and a calculation can end in one that is up to 0.1 eV per atom above the lowest, with another gap and another ranking of the magnetic orders.", "The ground state's moments on uranium are the spins alone, without the orbital moments that spin–orbit coupling brings. The real moments on uranium, and their order, may be quite different, or they may vanish.", "The ground state's band edges weren't searched for again with spin–orbit coupling, so its gap with that may be too wide. The ground state's two gaps alone don't show whether spin–orbit coupling has inverted the bands.", "r²SCAN+rVV10 can choose the wrong magnetic order, or give one to a crystal that really has none."], "caution": "Some of these results are doubtful; see the notes after them.", "structure": {"cell": {"a": 4.657, "b": 19.723, "c": 13.833}, "sites": [["Li", "4a", 0, 0.0594, 0], ["Ba", "4a", 0, 0.3786, 0.1299], ["Ba", "4a", 0, 0.3922, 0.7524], ["U", "4a", 0, 0.2945, 0.4277], ["Te", "4a", 0, 0.0023, 0.673], ["Te", "4a", 0, 0.1442, 0.4383], ["Te", "4a", 0, 0.1967, 0.0725], ["Te", "4a", 0, 0.212, 0.784], ["Te", "4a", 0, 0.4397, 0.3957]], "relaxed_in": "r²SCAN+rVV10", "starting_structure": "a calculated one from the Alexandria database"}, "values": {"sites": {"Li": {"Vzz_1e21_V_per_m2": 0.109, "asymmetry": 0.57, "Vzz_axis": "towards a neighbouring Te", "isotope": "7Li", "quadrupole_coupling_size_MHz": 0.105, "highest_NQR_line_MHz": 0.055}, "Ba1": {"Vzz_1e21_V_per_m2": 5.4, "asymmetry": 0.16, "isotope": "137Ba", "quadrupole_coupling_size_MHz": 30.8, "highest_NQR_line_MHz": 15.5}, "Ba2": {"Vzz_1e21_V_per_m2": 7.92, "asymmetry": 0.42, "isotope": "137Ba", "quadrupole_coupling_size_MHz": 45.2, "highest_NQR_line_MHz": 23.3}, "U": {"Vzz_1e21_V_per_m2": null}, "Te1": {"Vzz_1e21_V_per_m2": 5.25, "asymmetry": 0.52}, "Te2": {"Vzz_1e21_V_per_m2": -4.27, "asymmetry": 0.91}, "Te3": {"Vzz_1e21_V_per_m2": -5.42, "asymmetry": 0.07}, "Te4": {"Vzz_1e21_V_per_m2": -8.52, "asymmetry": 0.15}, "Te5": {"Vzz_1e21_V_per_m2": 9.21, "asymmetry": 0.5}}}, "ground_state": {"method": "r²SCAN+rVV10", "program": "dft", "energy_above_hull_meV_per_atom": 66, "magnetic_order": "antiferromagnetic"}, "notes_on_the_results": {"notes": ["In 10²¹ V/m², Vzz comes out as −21.3 (asymmetry 0.93) at U. That isn't given as a value, since the f shell may be partly filled, and this calculation can't be relied on for which of its orbitals are filled.", "Where the asymmetry is near 1, Vzz's sign and axis say little.", "The remaining notes are on the crystal's structure and ground state.", "One compound that might be among its lowest competing phases, BaUTe₄ (from the Materials Project, space group C2/m, with 12 atoms in its primitive cell), went uncalculated, so the energy above the hull may be too low.", "In r²SCAN+rVV10, a gap as narrow as this crystal's is often half the real one, or less."]}, "run_times": {"this_property": ["r²SCAN+rVV10 single point with electric field gradients (36 atoms, 36 k-points, spin-polarised): 3.6 min on 16 vCPUs (AMD EPYC)."]}}